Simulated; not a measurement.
{"formula": "KCu3Cl6", "space_group": "C2/m", "property": "relaxed structure and formation energy", "method": {"name": "r²SCAN+U (U = 3 eV on Cu)", "program": "dft", "known_error": "On oxides, oxysalts and halides of mono- and divalent Cu in our tests, each left out of the fit of its elements' energies, it missed measured formation enthalpies by 0.02 eV per atom on average. Its competing phases and elements may have used any of our builds. Put on one zero, their energies agreed within 0.13 meV per atom in nine of ten, but about one magnetic run in fifty ended in another state."}, "notes": ["The hull is built from a list of measured and predicted phases of these elements, in the same method. Most of those were relaxed by a learned potential and then loosely by DFT, which in a few left the potential's cell as it was.", "The energies of the metals with a U, and of O₂, F₂ and Cl₂, each have a shift that is fitted to measured formation enthalpies.", "A label such as Cu1 counts that element's sites, in the structure's order.", "The formation energy is relative to bcc K, Cu's fitted energy and Cl₂'s fitted energy.", "Our list of phases has no other structure of this formula, so none was compared.", "r²SCAN+U can choose the wrong magnetic order, or give one to a crystal that really has none."], "caution": "Some of these results are doubtful; see the notes after them.", "structure": {"cell": {"a": 15.477, "b": 7.265, "c": 3.986, "beta": 91.55}, "sites": [["K", "2a", 0, 0, 0], ["Cu", "2d", 0, 0.5, 0.5], ["Cu", "4f", 0.25, 0.25, 0.5], ["Cl", "4i", 0.238, 0, 0.1327], ["Cl", "8j", 0.1011, 0.2665, 0.5017]], "relaxed_in": "r²SCAN+U (U = 3 eV on Cu)", "before_relaxation": {"source": "a calculated one from the Alexandria database", "space_group": "C2/m", "cell": {"a": 15.668, "b": 7.346, "c": 4.261, "beta": 93.17}, "sites": [["K", "2a", 0, 0, 0], ["Cu", "2d", 0, 0.5, 0.5], ["Cu", "4f", 0.25, 0.25, 0.5], ["Cl", "4i", 0.2322, 0, 0.1838], ["Cl", "8j", 0.0989, 0.2713, 0.5053]]}}, "values": {"formation_energy_eV_per_atom": -0.997, "energy_above_hull_meV_per_atom": 49, "band_gap_eV": 0.0, "states_at_fermi_level_per_eV_per_atom": 0.23, "unenhanced_sommerfeld_coefficient_mJ_per_K2_per_mol_of_atoms": 0.54, "density_g_per_cm3": 3.28, "volume_Å3_per_atom": 22.4, "magnetic_order": "antiferromagnetic", "kind_of_order_is_decided_in_this_method": true, "net_moment_μB_per_formula_unit": 0.0, "dimensions_of_bonding": 3, "is_polar": false, "nearest_neighbours_Å": {"Cu–Cl": 2.31, "K–Cl": 3.17}, "neighbours": {"K": "10 Cl (4 at 3.17, 4 at 3.21 and 2 at 3.71 Å)", "Cu1": "4 Cl at 2.31 Å [CuCl₄ square, angles 85 to 95°]", "Cu2": "6 Cl (2 at 2.31, 2 at 2.34 and 2 at 3.12 Å) [CuCl₄ square]", "Cl1": "4 Cu (2 at 2.34 and 2 at 3.12 Å, the nearest two 102° apart) and 1 K at 3.71 Å", "Cl2": "2 Cu at 2.31 Å (136° apart) and 2 K at 3.17 and 3.21 Å"}, "shortest_distances_of_other_pairs_Å": {"Cu–Cu": 3.63, "K–K": 3.99}, "lowest_mixture_of_other_formulas": [{"formula": "KCuCl3", "space_group": "P2_1/c", "share_of_atoms": 0.5, "formation_energy_eV_per_atom": -1.361, "structure_is_from": "the Materials Project"}, {"formula": "Cu3Cl4", "space_group": "I-42m", "share_of_atoms": 0.35, "formation_energy_eV_per_atom": -0.722, "structure_is_from": "OQMD"}, {"formula": "CuCl2", "space_group": "C2/m", "share_of_atoms": 0.15, "formation_energy_eV_per_atom": -0.75, "structure_is_from": "the Materials Project"}], "energy_above_that_mixture_meV_per_atom": 49}, "notes_on_the_results": {"notes": ["DFT reaches this structure both by itself and after a learned potential has taken the relaxation's first steps. No distortion of lower symmetry was looked for, except any that an order of spins or orbitals brings, so the crystal may be unstable against one.", "The states at the Fermi level are averaged over about 0.1 eV. Its bands overlap so little that this average may be what gives it most of them, so they and the Sommerfeld coefficient are only rough.", "Through its 4 Cl, Cu1 shares corners with 4 Cu (Cu–Cl–Cu 136°). Through its 6 Cl, Cu2 shares edges with 4 Cu, and corners with 6 Cu (Cu–Cl–Cu 136 to 163°). That count leaves out K.", "The relaxed crystal is itself among the listed phases, one from Alexandria.", "In its magnetic order, a distortion shifts atoms by up to 0.04 Å, which is averaged out in the structure that is given. Before that averaging, Cu2 has 6 Cl (4 at 2.30 to 2.35 and 2 at 3.07 to 3.17 Å).", "Occupations of the d shells' natural orbitals, out of 1 for each spin, with U = 3 eV on Cu: Cu1, majority 1.00 × 2, 0.99 × 2, 0.97 and minority 1.00 × 2, 0.99 × 2, 0.75; Cu2, majority 1.00 × 3, 0.99 × 2 and minority 1.00 × 3, 0.99, 0.61.", "The electrons with a U may settle in several states, and this is the lowest that a search found in this cell.", "Any gap is under 0.05 eV, as the valence and conduction bands touch or nearly do. They are at most 0.03 eV apart.", "The crystal comes out as a metal with its U, which suits insulators: a U favours moments, and an order of charges or orbitals that would open a gap can be missed."]}, "run_times": {"relaxation_and_ground_state": ["The learned potential PET-MAD, first guess at the structure, which DFT may not use (10 atoms): 11 s on 4 vCPUs (Intel Xeon).", "r²SCAN+U single point, 9 runs: from 11 s (10 atoms, 36 k-points, spin-polarised) to 46 s (10 atoms, 48 k-points, spin-polarised) on 4 vCPUs (Intel Xeon), summing to 3.9 min.", "r²SCAN+U single point, 15 runs (spin-polarised): from 5 s (10 atoms, 135 k-points, light settings) to 48 s (20 atoms, 100 k-points, light settings) on 16 vCPUs, summing to 5.1 min.", "r²SCAN+U search for the lowest filling of the orbitals, 4 runs (spin-polarised, light settings): from 21 s to 11 min (both of those: 10 atoms, 12 k-points) on 4 vCPUs (Intel Xeon), summing to 14 min.", "r²SCAN+U relaxation, 10 runs (spin-polarised): from 7 s (10 atoms, 64 k-points, 5 steps) to 1.8 min (20 atoms, 48 k-points, 5 steps) on 16 vCPUs, summing to 9.1 min.", "r²SCAN+U single point with band energies, 2 runs (20 atoms, 240 k-points, spin-polarised): 1.9 min (bands at 30 k-points) and 2.9 min (bands at 185 k-points) on 16 vCPUs (Intel Xeon).", "Together these used 6.3 vCPU-hours."]}}